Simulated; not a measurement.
{"formula": "Y2CuZnAs2O2", "space_group": "P-4m2", "property": "phonon spectrum", "method": {"name": "harmonic phonons by finite displacements in r²SCAN", "program": "The DFT code for the forces and phonopy 4.13 for the interpolation, with our own scripts for the force constants and sums", "known_error": "In our tests on crystals that r²SCAN makes metals without moments, the entropy at 298 K was typically 2% from the measured one and at worst 13% too low (13 crystals), the highest optical frequency at Γ, without any longitudinal shift, typically 4% and at worst 14% (14), and the zone's boundary wasn't tested."}, "notes": ["The force constants are from frozen waves at 6 distinct wavevectors, on a superlattice that is at least 7 Å across.", "The electrons are smeared by 0.15 eV, which weakens any anomaly that comes from the Fermi surface.", "On a superlattice under 10 Å across the displacements may be off by 5% or more, since it has few of the long waves on which they rest.", "The sums over the modes are given whether or not the crystal survives to each temperature, and leave out anharmonicity, thermal expansion and the electrons' part.", "The k-points can move a metal's low modes far: in our tests a denser mesh raised one by half in one metal, and made a large imaginary one real in another.", "An instability that the Fermi surface causes between the calculated wavevectors could be missed, as could a weak one to a uniform strain.", "The Debye temperature is that of a Debye spectrum with the same mean frequency, and can lie far from the usual one, which rests on the sound waves."], "caution": "Some of these results are doubtful; see the notes after them.", "structure": {"cell": {"a": 3.86, "c": 9.029}, "sites": [["Y", "2g", 0, 0.5, 0.3766], ["Cu", "1a", 0, 0, 0], ["Zn", "1b", 0.5, 0.5, 0], ["As", "2g", 0, 0.5, 0.8238], ["O", "1c", 0.5, 0.5, 0.5], ["O", "1d", 0, 0, 0.5]], "relaxed_in": "r²SCAN", "starting_structure": "a calculated one from the Open Quantum Materials Database"}, "values": {"has_imaginary_modes": false, "highest_frequency_cm-1": 603, "optical_frequencies_at_gamma_cm-1": [58, 58, 87, 105, 105, 125, 151, 151, 158, 158, 191, 191, 195, 213, 244, 352, 380, 380, 464, 535, 535], "frequencies_at_zone_boundary_cm-1": {"Z": [38, 38, 39, 39, 66, 67, 107, 107, 125, 150, 150, 159, 159, 191, 191, 194, 217, 246, 351, 380, 380, 481, 535, 535], "R": [63, 75, 77, 81, 107, 107, 118, 126, 133, 133, 161, 170, 186, 194, 210, 213, 239, 240, 378, 380, 464, 465, 530, 530], "M": [63, 69, 107, 107, 121, 121, 142, 142, 159, 159, 162, 168, 179, 205, 220, 220, 262, 262, 342, 342, 345, 348, 603, 603], "X": [64, 76, 77, 81, 110, 112, 119, 126, 133, 133, 161, 168, 186, 192, 209, 214, 239, 240, 381, 383, 464, 465, 527, 528], "A": [67, 72, 107, 107, 121, 121, 143, 144, 158, 158, 161, 169, 177, 206, 220, 220, 261, 261, 342, 342, 346, 349, 602, 602]}, "dispersion_cm-1": {"(ζ, 0, 0)": {"ζ = 0": [0, 0, 0, 58, 58, 87, 105, 105, 125, 151, 151, 158, 158, 191, 191, 195, 213, 244, 352, 379, 379, 464, 535, 535], "ζ = 1/8*": [11, 31, 48, 68, 76, 78, 103, 111, 122, 152, 155, 157, 177, 190, 191, 199, 213, 241, 350, 386, 401, 456, 530, 538], "ζ = 1/4*": [41, 50, 64, 72, 92, 98, 115, 117, 122, 152, 156, 161, 189, 191, 203, 209, 216, 234, 351, 406, 436, 447, 516, 543], "ζ = 3/8*": [63, 65, 75, 79, 90, 116, 116, 125, 133, 145, 159, 166, 187, 191, 208, 213, 234, 235, 361, 408, 434, 493, 494, 542], "ζ = 1/2": [64, 76, 77, 81, 110, 112, 119, 126, 133, 133, 161, 168, 186, 192, 209, 214, 239, 240, 381, 383, 464, 465, 527, 528]}, "(ζ, ζ, 0)": {"ζ = 0": [0, 0, 0, 58, 58, 87, 105, 105, 125, 151, 151, 158, 158, 191, 191, 195, 213, 244, 352, 379, 379, 464, 535, 535], "ζ = 1/8*": [9, 42, 60, 62, 69, 104, 108, 111, 119, 154, 157, 172, 179, 187, 195, 200, 213, 237, 345, 389, 423, 449, 515, 549], "ζ = 1/4*": [45, 56, 62, 92, 93, 109, 112, 118, 157, 159, 165, 180, 185, 201, 208, 216, 220, 232, 336, 393, 411, 458, 511, 577], "ζ = 3/8*": [59, 66, 99, 107, 108, 117, 121, 127, 160, 164, 167, 178, 181, 204, 217, 219, 250, 251, 332, 367, 373, 382, 579, 597], "ζ = 1/2": [63, 69, 107, 107, 121, 121, 142, 142, 159, 159, 162, 168, 179, 205, 220, 220, 262, 262, 342, 342, 345, 348, 603, 603]}, "(0, 0, ζ)": {"ζ = 0": [0, 0, 0, 58, 58, 87, 105, 105, 125, 151, 151, 158, 158, 191, 191, 195, 213, 244, 352, 379, 379, 464, 535, 535], "ζ = 1/8*": [10, 10, 20, 56, 56, 86, 105, 105, 125, 151, 151, 158, 158, 191, 191, 195, 214, 244, 352, 379, 379, 466, 535, 535], "ζ = 1/4*": [20, 20, 38, 52, 52, 82, 106, 106, 125, 150, 150, 158, 158, 191, 191, 194, 215, 245, 352, 380, 380, 473, 535, 535], "ζ = 3/8*": [30, 30, 46, 46, 54, 76, 107, 107, 125, 150, 150, 159, 159, 191, 191, 194, 217, 245, 351, 380, 380, 479, 535, 535], "ζ = 1/2": [38, 38, 39, 39, 66, 67, 107, 107, 125, 150, 150, 159, 159, 191, 191, 194, 217, 246, 351, 380, 380, 481, 535, 535]}}, "density_of_states": {"bin_width_cm-1": 40, "percent_of_modes": [2, 12, 17, 11, 16, 14, 3, 0, 4, 5, 4, 3, 2, 3, 3, 0]}, "mean_frequency_cm-1": 221, "mean_frequency_by_element_cm-1": {"Y": 171, "Cu": 117, "Zn": 141, "As": 150, "O": 433}, "debye_temperature_of_the_mean_frequency_K": 423, "widest_gap_cm-1": 68, "branch_groups": [{"branches": 18, "range_cm-1": [0, 262], "kinetic_energy_percent": {"As": 33, "Y": 32, "Cu": 17, "Zn": 17}}, {"branches": 6, "range_cm-1": [330, 603], "kinetic_energy_percent": {"O": 95}}], "zero_point_energy_meV_per_atom": 41.0, "vibrational_free_energy_meV_per_atom": {"50 K": 40, "100 K": 37, "200 K": 20, "298 K": -7, "600 K": -130, "1000 K": -352}, "vibrational_entropy_J_per_K_mol_atoms": {"50 K": 3.5, "100 K": 10.4, "200 K": 22.0, "298 K": 30.4, "600 K": 46.8, "1000 K": 59.2}, "isochoric_heat_capacity_J_per_K_mol_atoms": {"50 K": 6.5, "100 K": 13.5, "200 K": 19.8, "298 K": 22.1, "600 K": 24.1, "1000 K": 24.6}, "isochoric_specific_heat_at_298_K_J_per_g_K": 0.362, "mean_on_site_force_constant_N_per_m": {"Y": 190, "Cu": 59, "Zn": 88, "As": 113, "O": 188}, "rms_displacement_along_one_axis_at_298_K_Å": null, "rms_displacement_along_one_axis_at_0_K_Å": null, "rms_displacement_by_axis_at_298_K_Å": null}, "ground_state": {"method": "r²SCAN", "program": "dft", "energy_above_hull_meV_per_atom": 13, "magnetic_order": "none"}, "notes_on_the_results": {"notes": ["The zone's boundary is listed only where a wave doubles the cell. The softest mode there has 70% of its kinetic energy on Y and 11% on O, and moves the atoms mostly perpendicular to c.", "Every element moves unusually far, at least in one direction, so the interpolation may have made a sound branch too soft. So the displacements are unsettled and may be far off, and the sums at 50 to 200 K are less sure than the rest.", "The dispersion's lines are in the reciprocal axes of the conventional cell, and run from Γ up to the wave that doubles the primitive cell. A point with * is interpolated, which is least sure for the lowest branches, and can make a real mode imaginary. On a superlattice under 10 Å across, a low mode with * can be off by half or more, as one was in our test of HfVGe. Here the interpolation may well make the lowest modes too soft."]}, "run_times": {"this_property": ["r²SCAN single point (8 atoms, 800 k-points): 44 s on 4 vCPUs (AMD EPYC).", "r²SCAN single point, 39 runs: from 22 s (8 atoms, 800 k-points) to 2.5 min (16 atoms, 400 k-points) on 16 vCPUs, summing to 39 min.", "phonopy, phonon spectrum and thermal properties from given force constants (8 atoms): 2 s on 4 vCPUs (AMD EPYC).", "phonopy, phonon density of states from given force constants (8 atoms): 2 s on 4 vCPUs (AMD EPYC).", "phonopy, phonon dispersion from given force constants (8 atoms): 1 s on 4 vCPUs (AMD EPYC).", "Together these used 10 vCPU-hours."]}}